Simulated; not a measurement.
{"formula": "BaCe2CuS5", "space_group": "I4/mcm", "property": "magnetic ordering temperature, exchange couplings and magnons", "method": {"name": "r²SCAN fit to collinear orders' energies, with a classical Monte Carlo", "program": "The DFT code and UppASD 6.0.2", "known_error": "Our tests had too few crystals with such spins to give its error."}, "notes": ["These values belong to the calculated collinear order, which may well not be the real one, and another order would have others.", "The couplings are from the energies of collinear orders, with the relaxed crystal held. 14 runs were made, in cells of up to 36 atoms. The k-meshes have 24 to 75 points.", "The Curie–Weiss temperature is much rougher than an ordering temperature, and can have the wrong sign where couplings compete.", "With the same couplings, quantum spins S would have mean-field and Curie–Weiss temperatures (S + 1)/S times as large as these classical ones.", "The remaining notes are on the crystal's structure and ground state.", "r²SCAN leaves the 4f electron of trivalent Ce at the Fermi level, which can make an insulator a metal. A partly filled 4f shell has several states in r²SCAN, and a calculation can end in one that is up to 0.1 eV per atom above the lowest.", "Beside the open 4f shell of trivalent Ce, Eu or Yb, the gap in r²SCAN usually opens at the 4f levels, and was 4 to 8 times too narrow in our tests on five oxides.", "r²SCAN can choose the wrong magnetic order, or give one to a crystal that really has none."], "caution": "Some of these results are doubtful; see the notes after them.", "structure": {"cell": {"a": 7.771, "c": 13.437}, "sites": [["Ba", "4a", 0, 0, 0.25], ["Ce", "8h", 0.1605, 0.6605, 0], ["Cu", "4b", 0, 0.5, 0.25], ["S", "4c", 0, 0, 0], ["S", "16l", 0.1497, 0.6497, 0.367]], "relaxed_in": "r²SCAN", "starting_structure": "a calculated one from the Alexandria database"}, "values": {"curie_temperature_K": null}, "ground_state": {"method": "r²SCAN", "program": "dft", "energy_above_hull_meV_per_atom": 0, "magnetic_order": "ferromagnetic", "kind_of_order_is_decided_in_this_method": false}, "notes_on_the_results": {"notes": ["Because of the f moments of Ce, none of the figures below is given as a value.", "They are fitted to E = −Σ J e·e over pairs of unit vectors, so a positive J favours parallel spins. There are 7 couplings, out to 7.5 Å, which take in those of longer bonds. Of the couplings, 4 are too small to tell from none, and taken as none. The fit misses the energies by 1.3 meV per spin, where those energies span 42 meV per spin. So large a misfit could hide weak couplings that matter, so the results are rough. The spins are Ce 0.5 μB, by the orders' net moments. Spin–orbit coupling is left out, and the functional describes the f moments of Ce badly, so what follows may be far from the truth.", "The chief couplings in meV, each with the first atom's number of such neighbours: Ce–Ce +38.5 (1 at 3.53 Å), +1.2 (2 at 5.84 Å), −3.7 (1 at 7.46 Å).", "All of one atom's couplings add up to: Ce +37.3 meV.", "Cooled in UppASD, the model ends in a spiral or canted state, 2.6 meV per spin below this order. That gain is 12.2% of the cooled state's energy. In that state the Ce–Ce pairs at 5.84 Å that are parallel in this order have a mean cosine of +0.18, and the Ce–Ce pairs at 7.46 Å that are parallel in this order have a mean cosine of −0.95.", "In a classical Monte Carlo (UppASD) the cooled state orders at 7.6 K, against 164 K in mean field. That state isn't the collinear order that was calculated. In one direction its order has next to no stiffness, since its layers or chains are hardly coupled or since couplings cancel, and a lone layer or chain of such spins never quite orders. So the Monte Carlo's figure is only an estimate: the temperature at which the order spreads across the finite sample that was simulated, or across one of its layers. Whether and where the real crystal orders would depend on its anisotropy and on quantum fluctuations, which are left out. The Curie–Weiss temperature is +144 K for these classical spins.", "The remaining notes are on the crystal's structure and ground state.", "The magnetic order is undecided, since the lowest states are too close to rank with confidence."]}, "run_times": {"this_property": ["r²SCAN single point, 13 runs (spin-polarised): from 29 s (18 atoms, 75 k-points) to 1.8 min (36 atoms, 24 k-points) on 16 vCPUs (Intel Xeon), summing to 12 min.", "r²SCAN single point (18 atoms, 75 k-points, spin-polarised): 49 s on 4 vCPUs (Intel Xeon).", "UppASD, classical Heisenberg Monte Carlo temperature scan with the model's ground state (4 spins and 8 couplings per cell, supercells of some thousands of spins): 74 s on 16 vCPUs (Intel Xeon).", "Together these used 3.5 vCPU-hours."]}}